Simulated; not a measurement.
{"formula": "BiCuPdSe3", "space_group": "P2_12_12_1", "property": "point defect", "of": {"defect": "Mg on Cu's site"}, "method": {"name": "DD-RSH-CAM supercell at one k-point, with the atoms held where r²SCAN left them after a search in PBEsol, and corrected for its size", "program": "VASP 6.6.1, with our DFT code for the band gap and the permittivities, and pydefect 0.10.1 for the correction", "known_error": "Seventeen donors' levels were 0.19 eV from measured ones on average, but the six deeper than 0.1 eV were 0.4 off and the worst 1.7."}, "notes": ["Only the nearest neighbours are listed, so longer bonds may be left out.", "A shallow level's depth isn't the hybrid's own, since the model takes its mass and permittivity from the study in r²SCAN.", "The remaining notes are on the crystal's structure and ground state.", "r²SCAN puts Cu's and Ag's filled d levels too high, so such a compound's gap is typically 0.6 to 1.1 eV too narrow, and can close."], "caution": "Some of these results are doubtful; see the notes after them.", "values": {"host_band_gap_eV": 1.03, "stable_charges": [1, 0], "further_charges_may_be_stable": true, "transition_levels": [{"charges": "+1/0", "above_valence_band_eV": 1.03, "below_conduction_band_eV": 0.0, "kind": "shallow donor"}]}, "structure": {"cell": {"a": 5.125, "b": 8.054, "c": 13.437}, "sites": [["Bi", "4a", 0.0879, 0.1216, 0.1326], ["Cu", "4a", 0.0301, 0.1147, 0.4393], ["Pd", "4a", 0.0068, 0.6342, 0.7503], ["Se", "4a", 0.2284, 0.1331, 0.9124], ["Se", "4a", 0.2331, 0.6331, 0.9142], ["Se", "4a", 0.2463, 0.3822, 0.7026]], "relaxed_in": "r²SCAN", "starting_structure": "a measured one from the Crystallography Open Database"}, "ground_state": {"method": "r²SCAN", "program": "our DFT code", "energy_above_hull_meV_per_atom": 0, "magnetic_order": "none"}, "notes_on_the_results": {"notes": ["Those differ slightly, which adds to the error of any difference between the runs, and can by itself fail a check.", "Charges from +1 to −1 were calculated, in a supercell of 48 atoms whose images lie 9.5 Å apart. There, at one mean-value k-point, away from Γ, VASP relaxed ten defect structures with PBEsol, and then, with r²SCAN, the best at each charge that the defect held. A relaxation stops, often at its first step in the second functional, once it is predicted to gain under 4 meV more in the first or 8 meV in the second, and that gain is counted. One that runs out of steps may have up to 50 meV left. The size correction (after Kumagai and Oba) uses a static permittivity of 29 to 35 by axis, from our DFT code's perturbation theory with r²SCAN. That functional gives this crystal a direct gap of only 0.53 eV, so the permittivity is a rough one, from a coarse k-mesh that avoids the points of high symmetry.", "VASP then ran DD-RSH-CAM on two of the defect's structures and on the perfect cell, with the atoms held. Those are the states that were stable in r²SCAN or might become so, and the hybrid hasn't tested any other charge. The valence-band top is the perfect cell's highest level, moved by r²SCAN's step from its k-point to the true top, and the gap of 1.0 eV is DD-RSH-CAM's by our DFT code. These values leave out spin–orbit coupling, which narrows the ground state's gap by 0.09 eV. DD-RSH-CAM's share of exact exchange falls from 100% at short range to 4% at long range, which is the inverse of the crystal's electronic permittivity, and is half way between at 0.4 Å. Where a band edge is made of d levels whose shell isn't full, DD-RSH-CAM's gap can be far too wide: by 1 to 3 eV in the monoxides from MnO to NiO (Liu et al., 2020, J. Phys.: Condens. Matter 32, 015502). In our tests it is 0.7 eV too wide in TiO₂, whose shell is empty, and in LiCoO₂, whose cobalt has no moment, it is 6.5 eV where HSE06 gives 4.2. In our tests DD-RSH-CAM gives Cu₂O its measured gap, but makes those of CuCl, CuBr and CuI 0.5 to 0.8 eV too wide.", "As the Fermi level rises through the gap, the defect's charge goes from +1 to 0. (+1/0) is shallow: no deeper state of its electron was found, and a hydrogen-like model with a calculated band mass of 0.39 free-electron masses binds it by under 0.01 eV. No negative state was found to be stable in the gap.", "Counting from the valence-band top, the study from r²SCAN's energies, in HSE06's gap of 1.0 eV, has (+1/0) shallow, under 0.01 eV from the conduction-band bottom by a hydrogen-like model.", "At a charge of +1, it has 4 Se at 2.53 Å, where Cu had 4 Se at 2.39 Å.", "In DD-RSH-CAM some of the charge is in a band at a charge of 0, so that state is left out.", "This method can miss carriers that trap themselves on low-spin Co in its oxides, so it may miss one on Pd here, and a shallow level may in truth be deep. At a charge of −1 the extra electrons spread widely from each of the search's usual starting structures that settled in PBEsol, whose conduction band lies too low. So four distorted starting structures were relaxed again at a k-point where that band lies 0.12 eV higher. None gave a settled structure with those electrons localised in the gap. A DX centre isn't ruled out.", "These further numbers aren't settled. A state at a charge of 0 isn't counted, since some of the charge is in a band. If it is counted, then by DD-RSH-CAM's own states, at +1 and 0, (+1/0) lies 0.12 eV inside the conduction band. The energy of so spread an electron depends on the cell. At its one k-point, the perfect crystal's lowest empty level lies 0.19 eV above the conduction-band bottom, and the electron gains up to 0.09 eV by exchange with itself.", "The remaining notes are on the crystal's structure and ground state.", "The ground state's band edges weren't searched for again with spin–orbit coupling, so its gap with that may be too wide."]}, "run_times": {"this_property": ["Our DFT code, r²SCAN DFPT permittivity and Born charges with their ground state (24 atoms, 72 k-points, 200-point k-mesh for the density and further k-points of its own for the field's response): 13 min on 16 vCPUs (AMD EPYC).", "Our DFT code, RPA@r²SCAN dielectric matrix at one q-point with its ground state (24 atoms, 2 k-points, 2,314 empty bands, 100 eV screening cutoff): 81 s on 16 vCPUs (AMD EPYC).", "Our DFT code, DD-RSH-CAM single point (24 atoms, 30 k-points): 6.5 min on 32 vCPUs (AMD EPYC).", "Our DFT code, DD-RSH-CAM's screened stand-in single point with band energies (24 atoms, 30 k-points, bands at 9 k-points): 13 min on 32 vCPUs (AMD EPYC).", "Our DFT code, HSE06 single point with band energies (24 atoms, 30 k-points, bands at 9 k-points): 12 min on 32 vCPUs (AMD EPYC).", "Our DFT code, r²SCAN single point with band energies (24 atoms, 54 k-points, bands at 4 k-points): 23 s on 16 vCPUs (AMD EPYC).", "Our DFT code, r²SCAN DFPT permittivity and Born charges with their ground state (24 atoms, 30 k-points): 36 min on 16 vCPUs (AMD EPYC).", "Our DFT code, r²SCAN DFPT Γ-point phonons with their ground state (24 atoms, 30 k-points): 6.2 h on 16 vCPUs (AMD EPYC).", "pydefect, finite-size charge corrections, 10 runs: 2 to 3 s each on 4 vCPUs (AMD EPYC), summing to 25 s.", "Its runs, timed or not, include those on the perfect crystal, and the semilocal search for the defect's structures."]}}